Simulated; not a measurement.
{"formula": "C18H9BO3", "space_group": "C2/c", "property": "electric field gradients and quadrupole couplings", "method": {"name": "r²SCAN+rVV10", "program": "dft", "known_error": "In our tests on 74 crystals, 83 quadrupole couplings of various elements lay typically 10% from the measured ones, and within 25% four times in five, though small ones can be far off."}, "notes": ["The gradients are for atoms at rest. Vzz is the tensor's principal value of largest size. A coupling is the size of eQVzz/h, for the isotope's tabulated quadrupole moment Q (Stone, IAEA, INDC(NDS)-0833, 2021). A site's number counts its element's sites in the structure's order.", "Our tests had no ²H. Where water or a CH₃, NH₃ or NH₄ group turns, a measured coupling is an average, and can be far smaller.", "The remaining notes are on the crystal's structure and ground state.", "In a crystal of molecules, the gap in r²SCAN+rVV10 was typically 35 to 45% narrower than by G₀W₀ in our tests."], "values": {"sites": {"C1": {"Vzz_1e21_V_per_m2": 3.27, "asymmetry": 0.15}, "C2": {"Vzz_1e21_V_per_m2": -3.44, "asymmetry": 0.73}, "C3": {"Vzz_1e21_V_per_m2": -4.08, "asymmetry": 0.34}, "C4": {"Vzz_1e21_V_per_m2": 1.69, "asymmetry": 0.21}, "C5": {"Vzz_1e21_V_per_m2": -4.09, "asymmetry": 0.35}, "C6": {"Vzz_1e21_V_per_m2": -3.43, "asymmetry": 0.73}, "C7": {"Vzz_1e21_V_per_m2": 1.65, "asymmetry": 0.2}, "C8": {"Vzz_1e21_V_per_m2": -4.1, "asymmetry": 0.33}, "C9": {"Vzz_1e21_V_per_m2": 3.17, "asymmetry": 0.12}, "C10": {"Vzz_1e21_V_per_m2": 1.77, "asymmetry": 0.15}, "H1": {"Vzz_1e21_V_per_m2": 2.79, "asymmetry": 0.07, "isotope": "2H", "quadrupole_coupling_size_MHz": 0.193, "highest_NQR_line_MHz": 0.148}, "H2": {"Vzz_1e21_V_per_m2": 2.93, "asymmetry": 0.08, "isotope": "2H", "quadrupole_coupling_size_MHz": 0.203, "highest_NQR_line_MHz": 0.156}, "H3": {"Vzz_1e21_V_per_m2": 2.95, "asymmetry": 0.08, "isotope": "2H", "quadrupole_coupling_size_MHz": 0.204, "highest_NQR_line_MHz": 0.157}, "H4": {"Vzz_1e21_V_per_m2": 2.94, "asymmetry": 0.07, "isotope": "2H", "quadrupole_coupling_size_MHz": 0.203, "highest_NQR_line_MHz": 0.156}, "H5": {"Vzz_1e21_V_per_m2": 2.8, "asymmetry": 0.07, "isotope": "2H", "quadrupole_coupling_size_MHz": 0.194, "highest_NQR_line_MHz": 0.149}, "B": {"Vzz_1e21_V_per_m2": 3.99, "asymmetry": 0.0, "Vzz_axis": "at 90° to its shortest bond (to C)", "isotope": "11B", "quadrupole_coupling_size_MHz": 3.91, "highest_NQR_line_MHz": 1.96}, "O1": {"Vzz_1e21_V_per_m2": 17.2, "asymmetry": 0.3, "isotope": "17O", "quadrupole_coupling_size_MHz": 10.7, "highest_NQR_line_MHz": 3.15}, "O2": {"Vzz_1e21_V_per_m2": 17.2, "asymmetry": 0.3, "isotope": "17O", "quadrupole_coupling_size_MHz": 10.7, "highest_NQR_line_MHz": 3.15}}}, "structure": {"cell": {"a": 16.772, "b": 10.361, "c": 7.145, "beta": 110.31}, "sites": [["C", "4e", 0, 0.005, 0.25], ["C", "4e", 0, 0.7447, 0.25], ["C", "8f", 0.0724, 0.1922, 0.8726], ["C", "8f", 0.0732, 0.0581, 0.8736], ["C", "8f", 0.072, 0.3993, 0.3726], ["C", "8f", 0.0746, 0.4668, 0.8772], ["C", "8f", 0.1423, 0.3311, 0.4934], ["C", "8f", 0.1442, 0.3959, 0.9953], ["C", "8f", 0.2121, 0.4033, 0.613], ["C", "8f", 0.2153, 0.4616, 0.1174], ["H", "4e", 0, 0.1096, 0.25], ["H", "8f", 0.1277, 0.004, 0.9669], ["H", "8f", 0.1437, 0.2266, 0.4972], ["H", "8f", 0.2287, 0.0888, 0.7874], ["H", "8f", 0.2332, 0.1492, 0.2896], ["B", "4e", 0, 0.6036, 0.25], ["O", "4e", 0, 0.335, 0.25], ["O", "8f", 0.1424, 0.2619, 0.9915]], "relaxed_in": "r²SCAN+rVV10", "starting_structure": "a measured one from the Crystallography Open Database"}, "ground_state": {"method": "r²SCAN+rVV10", "program": "dft", "energy_above_hull_meV_per_atom": 332, "magnetic_order": "none"}, "notes_on_the_results": {"notes": ["By Löwdin's projections, B's p orbital along the axis of Vzz holds 0.49 electrons, and the two across it 0.84 each on average. These counts move charge from anions to cations, so they compare only between sites with like neighbours, and to about 0.03 electron. In our tests such counts followed large changes of a gradient, but not always those of about 10%."]}, "run_times": {"this_property": ["r²SCAN+rVV10 single point with electric field gradients (62 atoms, 72 k-points): 19 s on 16 vCPUs (AMD EPYC).", "r²SCAN+rVV10 single point (62 atoms, 72 k-points): 30 s on 16 vCPUs (AMD EPYC).", "Together these used 13 vCPU-minutes."]}}